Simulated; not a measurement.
{"subject": "Segregation of Zr in place of Si to the coincidence interface of Si-terminated CoSi2(111) with Ta-terminated WC-type TaN(0001)", "series": ["Guests in place of Si at the coincidence interface of Si-terminated CoSi2(111) with Ta-terminated WC-type TaN(0001), in which the guest changes", "Zr in place of Si at the interfaces of CoSi2 (fluorite), in which the other material or the faces that meet changes"], "method": "Plane-wave PAW r²SCAN, at a cutoff of 510 eV, with no spin–orbit coupling, zero-point energy or entropy. The periodic cell has 189 sites and one guest for every 0.86 nm² of the interface, 9.9 Å from its images. Its size is fixed, and its second interface, whose atoms are held, is 15.5 Å away across the CoSi2. The learned potential PET-MAD proposed forms at the interface from 78 starts. r²SCAN relaxed 8 of those forms, mostly the likeliest to be lowest. The perfect crystal, in a cell of 96 sites, was searched likewise. Throughout, the perfect crystal included, the guest replaces one Si atom. It may prefer another sort of site, which isn't compared here. A guest beside a vacancy wasn't tried, and a large one may lie lower there. Nor was it tried on the sites of the TaN or inside that, where it may lie lower. Relaxations ran to 0.015 eV/Å, looser than the program's default, on 4 k-points with a Gaussian smearing of 0.25 eV. Each energy is a single point on 24 k-points, at a smearing of 0.15 eV, with a search for lower electronic states, extrapolated to no smearing. In those the program solves a few k-points and interpolates to the rest, which isn't its default, and the search's trials take a coarser mesh. The other cells' meshes are about as dense. The other methods are such single points on r²SCAN's lowest structures, scaled to their own volume of CoSi2: PBEsol (480 eV, lengths × 0.9993) and RPBE (480 eV, lengths × 1.0144). Neighbours are an element's atoms up to 1.25 times as far as its nearest. A segregation energy is a form's energy less that of the guest's lowest form in the perfect crystal, so a negative one means that the interface binds it. Whether the guest would dissolve or precipitate isn't tested.", "known_errors": "In our tests on 6 cases at interfaces, twice the area moved the lowest segregation energy by 0.04 eV on average (8% of the mean size, and at most 0.11 eV), and the change in the work of separation by 0.07 eV on average (8% of the mean size, and at most 0.18 eV). Harder searches on other potentials found a form over 0.05 eV lower, in the bulk or at the interface, in none of 20 random cases, and on the faces in 4 of 20. None of those tests had a compound wire or SiO2. ", "lab_check": "Too few measurements could be compared to pass or fail our segregation energies at interfaces. Against the only one, a loosely measured enthalpy at Al's interface with Al₂O₃, r²SCAN bound the guest too weakly, by 57% of the measured size.", "clean_interface": {"method": "r²SCAN", "surface_cells_of_wire_and_partner": [7, 12], "angle_between_their_shortest_lattice_vectors_deg": 10.9, "wire_strain_percent": 0, "partner_principal_strains_percent": [-2.2, -2.2], "wire_thickness_A": 15.5, "partner_thickness_A": 11.0, "wire_atoms_in_a_full_layer": 21, "wire_atoms_added_at_the_interface": 0, "wires_outer_layers": [{"atoms": 21, "spacing_from_the_partners_first_layer_A": 2.78}], "pairs_across_the_interface": {"Co-N": {"shortest_A": 3.96}, "Co-Ta": {"shortest_A": 2.75, "within_3.55_A": {"pairs_per_nm2": 21.0, "mean_A": 3.06}}, "Si-N": {"shortest_A": 3.57}, "Si-Ta": {"shortest_A": 2.42, "within_3.37_A": {"pairs_per_nm2": 25.7, "mean_A": 2.79}}}, "a_layer_of_the_wire": "It has 3 planes, over which its values are means. The outermost plane is 2.15 Å from the partner's first layer.", "work_of_separation_J_m2": 3.88, "work_of_parting_one_layer_within_the_wire_J_m2": 2.96, "found_by": "learned potentials' searches over translations and the number of the wire's formula units, with the lowest forms relaxed in r²SCAN. The orientation and termination were chosen, and the interface was kept sharp."}, "in_the_perfect_crystal": [{"form": "in place of Si", "r²SCAN": {"site_without_the_guest": {"neighbours": "4 Co at a mean 2.30 Å and 6 Si at a mean 2.66 Å", "Voronoi_volume_A3": 13.5}, "guest_to_neighbours_A": {"Co": [2.41, 2.41, 2.41, 2.41], "Si": [2.75, 2.75, 2.75, 2.75, 2.75, 2.75]}, "guest_Voronoi_volume_A3": 15.1, "largest_move_of_the_host_A": 0.11, "guest_Bader_charge_e": 1.52, "guest_Hirshfeld_moment_muB": 0.0}, "PBEsol": {"guest_Hirshfeld_moment_muB": 0.0}, "RPBE": {"guest_Hirshfeld_moment_muB": 0.0}}], "at_the_interface": [{"form": "in place of Si, 2.4 Å from the plane", "such_places_per_nm2": 1.17, "r²SCAN": {"site_without_the_guest": {"neighbours": "4 Co at a mean 2.32 Å and 6 Si at a mean 2.68 Å", "Voronoi_volume_A3": 13.5}, "guest_off_that_site_A": 0.42, "guest_to_neighbours_A": {"Co": [2.42, 2.51, 2.52, 2.63], "Si": [2.67, 2.81, 2.84, 2.85, 2.89, 2.98]}, "guest_Voronoi_volume_A3": 16.2, "largest_move_of_the_host_A": 0.57, "guest_Bader_charge_e": 1.56, "guest_Hirshfeld_moment_muB": 0.0, "segregation_energy_eV": -1.3}, "PBEsol": {"guest_Hirshfeld_moment_muB": 0.0}, "RPBE": {"guest_Hirshfeld_moment_muB": 0.0}}, {"form": "in place of Si, 2.1 Å from the plane", "such_places_per_nm2": 1.17, "r²SCAN": {"site_without_the_guest": {"neighbours": "4 Co at a mean 2.34 Å and 6 Si at a mean 2.61 Å", "Voronoi_volume_A3": 13.1}, "guest_off_that_site_A": 0.66, "guest_to_neighbours_A": {"Co": [2.42, 2.5, 2.51, 2.64], "Si": [2.67, 2.79, 2.83, 2.85, 2.88, 3.01]}, "guest_Voronoi_volume_A3": 16.2, "largest_move_of_the_host_A": 1.16, "guest_Bader_charge_e": 1.56, "guest_Hirshfeld_moment_muB": 0.0, "segregation_energy_eV": -1.03}}, {"form": "off its site, 2.8 Å from the plane, with one Si site left empty 1.8 Å away", "such_places_per_nm2": 1.17, "r²SCAN": {"site_without_the_guest": {"neighbours": "3 Co at a mean 2.23 Å, 3 Si at a mean 2.59 Å and 3 Ta at a mean 2.76 Å", "Voronoi_volume_A3": 13.0}, "guest_off_that_site_A": 1.81, "guest_to_neighbours_A": {"Si": [2.55, 2.6, 2.63, 2.64, 2.68, 2.73, 2.84], "Co": [2.69, 2.7, 2.74, 2.79, 2.88, 3.02]}, "guest_Voronoi_volume_A3": 14.5, "largest_move_of_the_host_A": 1.61, "guest_Bader_charge_e": 1.51, "guest_Hirshfeld_moment_muB": 0.0, "segregation_energy_eV": -0.98}}, {"form": "in place of Si, 2.1 Å from the plane", "such_places_per_nm2": 1.17, "r²SCAN": {"site_without_the_guest": {"neighbours": "4 Co at a mean 2.32 Å and 6 Si at a mean 2.62 Å", "Voronoi_volume_A3": 13.1}, "guest_off_that_site_A": 0.62, "guest_to_neighbours_A": {"Co": [2.41, 2.5, 2.5, 2.62], "Si": [2.66, 2.81, 2.85, 2.85, 2.86, 2.99]}, "guest_Voronoi_volume_A3": 16.1, "largest_move_of_the_host_A": 1.15, "guest_Bader_charge_e": 1.56, "guest_Hirshfeld_moment_muB": 0.0, "segregation_energy_eV": -0.88}}, {"form": "off its site, 2.8 Å from the plane, with one Si site (the tightest) left empty 1.8 Å away", "such_places_per_nm2": 1.17, "r²SCAN": {"site_without_the_guest": {"neighbours": "3 Co at a mean 2.20 Å, 3 Si at a mean 2.57 Å and 3 Ta at a mean 2.72 Å", "Voronoi_volume_A3": 12.6}, "guest_off_that_site_A": 1.78, "guest_to_neighbours_A": {"Si": [2.53, 2.59, 2.65, 2.65, 2.68, 2.73, 2.85], "Co": [2.65, 2.69, 2.74, 2.79, 2.86, 3.06]}, "guest_Voronoi_volume_A3": 14.4, "largest_move_of_the_host_A": 1.63, "guest_Bader_charge_e": 1.5, "guest_Hirshfeld_moment_muB": 0.0, "segregation_energy_eV": -0.56}}, {"form": "in place of Si, 2.5 Å from the plane", "such_places_per_nm2": 1.17, "r²SCAN": {"site_without_the_guest": {"neighbours": "4 Co at a mean 2.35 Å and 6 Si at a mean 2.60 Å", "Voronoi_volume_A3": 13.1}, "guest_to_neighbours_A": {"Co": [2.39, 2.44, 2.48, 2.62], "Si": [2.61, 2.63, 2.7, 2.76, 2.77, 2.81]}, "guest_Voronoi_volume_A3": 15.0, "largest_move_of_the_host_A": 0.36, "guest_Bader_charge_e": 1.52, "guest_Hirshfeld_moment_muB": 0.0, "segregation_energy_eV": -0.24}}, {"form": "in place of Si, 1.9 Å from the plane (the roomiest site)", "such_places_per_nm2": 1.17, "r²SCAN": {"site_without_the_guest": {"neighbours": "3 Co at a mean 2.28 Å, 3 Si at a mean 2.64 Å and 3 Ta at a mean 2.70 Å", "Voronoi_volume_A3": 14.0}, "guest_off_that_site_A": 0.98, "guest_to_neighbours_A": {"Co": [2.58, 2.59, 2.61, 3.21], "Si": [2.63, 2.74, 2.83, 2.94, 2.97, 3.03, 3.1], "Ta": [3.24, 3.31, 3.63, 4.0]}, "guest_Voronoi_volume_A3": 17.1, "largest_move_of_the_host_A": 1.21, "guest_Bader_charge_e": 1.53, "guest_Hirshfeld_moment_muB": 0.0, "segregation_energy_eV": 1.21}}], "lowest_form": {"segregation_energy_eV": {"r²SCAN": -1.3, "PBEsol": -1.27, "RPBE": -1.33}, "agreement": "The methods agree on the sign. In r²SCAN, PBEsol and RPBE the interface binds the guest. They span 0.06 eV, or 5% of the largest."}, "cohesion": {"method": "The cell is parted between its two materials by 13 Å of vacuum, with a dipole correction, and relaxed. The change in the work of separation is the guest's energy on the faces less that in its lowest form at the interface (Rice and Wang's measure), so a positive one strengthens it and a negative one embrittles it. This is ideal brittle parting, with no plasticity, and it matters only as far as the guest gathers there. r²SCAN relaxed 5 forms on the faces, all but one from the potential. The two materials stay joined at the cell's second interface.", "lab_check": "This sort missed its lab check, of the sign of a guest's effect on adhesion. With the guest in the lowest form that counted on either face, r²SCAN (in some cases r²SCAN+rVV10) had the right sign in 12 of 13 cases where it lowers a measured adhesion, and in 6 of 11 where it raises one (3 of 11 before we found values on oxides' faces unsound, and stopped counting them). With the guest kept on the wire's face those were 9 of 13 and 9 of 11. Most of the measurements are loose, and a bare face can be far more reactive than a real one.", "with_the_guest_on_the_face_of_the_wire": {"form": "in place of Si, 0.4 Å beyond the outermost plane of the face of CoSi2", "r²SCAN": {"site_without_the_guest": {"neighbours": "3 Co at a mean 2.27 Å and 3 Si at a mean 2.59 Å"}, "guest_off_that_site_A": 0.45, "guest_to_neighbours_A": {"Co": [2.46, 2.46, 2.46], "Si": [2.85, 2.85, 2.85]}, "largest_move_of_the_host_A": 0.04, "guest_Bader_charge_e": 1.48, "guest_Hirshfeld_moment_muB": 0.0, "change_in_work_function_eV": -0.88, "segregation_energy_eV": -1.0}, "PBEsol": {"guest_Hirshfeld_moment_muB": 0.0}, "RPBE": {"guest_Hirshfeld_moment_muB": 0.0}, "change_in_work_of_separation_eV_per_guest": {"r²SCAN": 0.29, "PBEsol": 0.51, "RPBE": 0.76}, "at_this_coverage": {"r²SCAN": {"J_m2": 0.05, "percent_of_the_clean_work": 1.4}}, "agreement": "The methods agree on the sign. In r²SCAN, PBEsol and RPBE it raises the work of separation of the interface. They span 0.47 eV, or 62% of the largest."}, "with_the_guest_on_the_face_of_the_other_material": {"form": "2.2 Å beyond the outermost plane of the face of TaN, with one Si site left empty on the other face", "r²SCAN": {"site_without_the_guest": {"neighbours": "3 Co at a mean 2.27 Å and 3 Si at a mean 2.59 Å"}, "guest_to_neighbours_A": {"Ta": [2.8, 2.8, 2.8]}, "largest_move_of_the_host_A": 0.07, "guest_Bader_charge_e": 0.53, "guest_Hirshfeld_moment_muB": 1.41, "change_in_work_function_eV": -1.39, "segregation_energy_eV": 0.44}, "PBEsol": {"guest_Hirshfeld_moment_muB": 1.16}, "RPBE": {"guest_Hirshfeld_moment_muB": 1.26}, "change_in_work_of_separation_eV_per_guest": {"r²SCAN": 1.74, "PBEsol": 2.45, "RPBE": 2.04}, "at_this_coverage": {"r²SCAN": {"J_m2": 0.33, "percent_of_the_clean_work": 8.4}}, "agreement": "The methods agree on the sign. In r²SCAN, PBEsol and RPBE it raises the work of this parting, which isn't the easiest. They span 0.71 eV, or 29% of the largest."}, "notes_on_the_results": {"doubts": ["The clean CoSi2 parts more easily within itself, so this isn't where the joint would break, and its own atoms may also gain by staying on the other face."]}}, "structure": {"about": "The lowest form at the interface, relaxed in r²SCAN, in Å, from the guest outwards. The interface is normal to z.", "cell": [[9.396, 3.255, 0.0], [-7.517, 6.51, 0.0], [-0.164, 0.915, 26.537]], "atoms": "Zr 0.00 0.00 0.00; Co -0.22 2.31 0.70; Co -1.90 -1.39 0.87; Co 2.24 -0.96 0.67; Co -0.13 -0.01 -2.63; Si 0.35 -2.37 1.17; Si -2.33 1.12 1.10; Si 2.15 1.55 1.01; Si 1.79 -1.07 -1.94; Si -0.17 2.17 -1.90; Si -1.93 -1.13 -1.97; Si -3.47 -0.27 -0.40; Ta -0.37 -1.35 3.26; Ta 1.51 0.71 3.20; Ta -1.20 1.30 3.23; Si 3.65 0.21 -0.60; Si 1.72 -3.26 -0.56; Si 1.60 3.37 -0.48; Si -2.09 3.20 -0.49; Si -2.17 -3.27 -0.42; Si 1.69 1.08 -3.53; Si -0.18 -2.18 -3.51; Si -2.00 1.08 -3.48; Co -0.34 -4.32 0.47; Ta 2.42 -1.96 3.21; Co -4.07 1.87 -0.02; Ta -3.14 -0.86 3.19; Co 1.68 -3.23 -2.76; Co 3.62 -0.01 -2.81; Co 1.67 3.28 -2.74; Si 3.61 -2.71 1.07; Si -4.07 -2.08 1.03; Si 3.55 2.15 -2.22; Co -2.08 -3.26 -2.68; Ta 0.67 3.46 3.12; Co -3.92 0.01 -2.61; N -0.02 0.22 4.71; Co -2.00 3.29 -2.73; Si -0.20 -4.31 -1.95; Si -0.16 -0.04 -4.99; Si -3.90 2.23 -2.19; Ta -2.22 -3.57 3.01; Ta 0.60 -4.13 3.17; Co 5.16 -1.08 0.59; Ta 4.33 0.15 3.15; N 0.90 -2.50 4.66; N -1.92 -1.95 4.62; Ta -4.07 1.86 3.06; N 2.79 -0.34 4.66; N -2.83 0.78 4.62; Si 3.60 -2.16 -3.55; N 1.88 2.38 4.63; N -0.93 2.95 4.62; Si -0.17 4.37 -3.53; Co -5.62 -0.73 -0.06; Si -3.91 -2.17 -3.52; Si 5.43 -1.09 -1.93; Si -5.89 1.20 1.08; Co 1.70 1.04 -5.80; Co -2.04 1.03 -5.76; Co -0.18 -2.20 -5.79; Si 1.70 3.22 -5.04; Si 3.60 -0.04 -5.09; Ta -0.34 -1.41 6.09; Si 1.71 -3.29 -5.07; Si -2.04 3.23 -5.04; Ta 1.55 0.76 6.09; Si -2.05 -3.29 -5.02; Si -3.92 -0.02 -4.98; Ta -1.27 1.32 6.08; N -0.98 -4.66 4.58; N 3.75 -3.04 4.59; Ta 5.34 -2.50 3.10; Ta -5.95 -0.40 3.12; N -4.71 -1.44 4.61; Ta 2.49 -1.96 6.07; Si -0.18 2.12 -6.54; Si 1.71 -1.14 -6.57; Ta -3.16 -0.87 6.06; Si -5.83 1.10 -3.53; Si -2.04 -1.12 -6.57; Ta 0.61 3.48 6.06; Co 3.60 -2.22 -5.82; N 5.62 -0.87 4.57; Co -3.91 -2.18 -5.78; Ta -2.22 -3.58 6.03; N -5.65 1.29 4.58; Si 7.11 -2.05 0.97; Ta 4.37 0.21 6.06; N -0.01 0.23 7.53; Ta -4.09 1.85 6.05; Si 3.59 2.12 -6.57; Si -0.16 -4.38 -6.57; Si -3.92 2.11 -6.55; N 0.92 -2.50 7.52; N -1.91 -1.95 7.51; N 2.81 -0.32 7.52; N -2.84 0.77 7.51; N 1.87 2.40 7.53; N -0.96 2.95 7.51; Co -5.80 1.04 -5.79; Si 1.74 0.98 -8.09; Si -2.04 0.99 -8.06; Si -0.17 -2.25 -8.08; Ta 5.31 -2.49 6.04; Ta -5.96 -0.33 6.06; Si 5.48 -1.11 -6.55; N 4.67 1.85 7.52; Ta -0.33 -1.40 8.95; Co -0.13 2.06 -8.84; N -3.77 3.47 7.51; N 0.92 5.10 7.50; Co 1.71 -1.19 -8.88; Si 3.59 -2.25 -8.09; Ta -1.27 1.32 8.96; Ta 1.56 0.77 8.98; Co -2.04 -1.17 -8.88; Si -3.92 -2.22 -8.07; N 5.62 -0.86 7.50; Ta -6.91 2.38 6.06; Ta 2.49 -1.95 8.95; N -5.66 1.30 7.52; Ta -3.16 -0.85 8.97; Co 7.35 -2.20 -5.81; Si -0.16 -0.09 -9.64; Ta 0.61 3.48 8.98; Co 3.59 2.08 -8.88; Co -3.95 2.06 -8.85; Co -0.17 -4.42 -8.88; Ta 4.37 0.23 8.98; Si -5.83 0.99 -8.07; Ta -4.09 1.86 8.97; Ta -2.21 4.03 8.97; Ta 3.43 2.94 9.02; Si -2.04 3.17 -9.43; Si 3.59 -0.09 -9.64; Si 1.72 3.16 -9.63; Si 1.71 -3.36 -9.65; N 0.00 0.23 10.37; Si -3.92 -0.11 -9.64; Si -2.05 -3.34 -9.65; Co 5.47 -1.13 -8.84; N 0.91 -2.49 10.36; N -1.90 -1.92 10.36; N 2.82 -0.33 10.39; N -2.83 0.80 10.39; N -0.95 2.96 10.41; N 1.87 2.40 10.46; Si 7.36 -2.24 -8.08; Si -0.14 2.04 -11.08; Si 1.75 -1.22 -11.11; Si -2.06 -1.17 -11.11; Ta 7.18 -0.32 8.94; Ta -6.91 2.39 8.96; N -3.77 3.48 10.41; N 4.68 1.87 10.46; N 0.90 5.12 10.38; N 5.61 -0.85 10.40; Si 3.59 2.04 -11.12; Si -3.95 2.02 -11.09; Ta -1.19 1.33 11.82; Ta -0.33 -1.39 11.87; N -5.66 1.32 10.45; Si -0.20 -4.50 -11.12; Ta 1.56 0.74 11.87; Co -0.16 -0.13 -12.10; Co -2.05 3.13 -11.62; Ta 2.45 -2.01 11.81; Ta -3.12 -0.83 11.86; Si 5.46 -1.19 -11.09; Si -0.17 -2.29 -12.21; Ta 0.63 3.54 11.90; Co 3.50 -0.12 -12.05; Co 1.76 3.20 -12.05; Ta 4.32 0.23 11.90; Co -3.89 -0.21 -12.05; Si 1.68 1.09 -12.51; Ta -4.06 1.82 11.90; Co 1.70 -3.39 -12.13; Co -2.05 -3.37 -12.12; Si -2.09 1.12 -12.54; Ta -2.21 4.03 11.95; Ta 3.43 2.95 12.11; Si 3.74 -2.34 -12.54; Si -4.02 -2.39 -12.52; Si -5.68 0.92 -12.52; Ta 7.14 -0.24 11.80; Ta -6.95 2.42 11.86; Si 7.23 -2.42 -12.55"}, "run_times": ["relaxations with the learned potential PET-MAD, which propose the guest's sites, 3 runs (96 to 189 atoms): 50 to 747 s each on 16 vCPUs (AMD EPYC, Intel Xeon).", "r²SCAN relaxation, 18 runs (96 to 189 atoms): 64 to 2,174 s each on 8 vCPUs (AMD EPYC, AMD EPYC 9755, Intel Xeon, Intel Xeon 6975P-C).", "r²SCAN single point, with a search for lower electronic states, in the DFT code, 2 runs (96 atoms): 428 to 477 s each on 8 vCPUs (AMD EPYC).", "PBEsol stresses of the perfect crystal, for its lattice, in the DFT code (3 atoms): 6 s on 16 vCPUs (AMD EPYC).", "PBEsol single point, with a search for lower electronic states, in the DFT code, 2 runs (96 atoms): 221 to 275 s each on 8 vCPUs (AMD EPYC).", "RPBE stresses of the perfect crystal, for its lattice, in the DFT code (3 atoms): 6 s on 16 vCPUs (AMD EPYC).", "RPBE single point, with a search for lower electronic states, in the DFT code, 2 runs (96 atoms): 200 to 225 s each on 8 vCPUs (AMD EPYC).", "r²SCAN single point, with a search for lower electronic states, in the DFT code, 2 runs (189 atoms): 69 to 684 s each on one H200.", "r²SCAN single point, with a search for lower electronic states, in the DFT code, 6 runs (189 atoms): 1,577 to 2,296 s each on 16 vCPUs (AMD EPYC, Intel Xeon, Intel Xeon 6975P-C).", "r²SCAN single point, with a search for lower electronic states, in the DFT code, in which at least one calculation stopped for want of memory (189 atoms): 1,838 s on 16 vCPUs (AMD EPYC).", "r²SCAN single point, with a search for lower electronic states, in the DFT code, 5 runs (189 atoms): 104 to 609 s each on one H100.", "PBEsol single point, with a search for lower electronic states, in the DFT code, 4 runs (189 atoms): 32 to 47 s each on one H100.", "PBEsol single point, with a search for lower electronic states, in the DFT code, 2 runs (189 atoms): 41 to 43 s each on one H200.", "RPBE single point, with a search for lower electronic states, in the DFT code, 4 runs (189 atoms): 33 to 54 s each on one H100.", "RPBE single point, with a search for lower electronic states, in the DFT code, 2 runs (189 atoms): 30 to 46 s each on one H200.", "r²SCAN relaxation (189 atoms): 21 s on one H200.", "r²SCAN relaxation, 7 runs (189 atoms): 17 to 55 s each on one H100."]}